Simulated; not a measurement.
{"formula": "Ca(BF4)3", "space_group": "P6_3/m", "property": "electric field gradients and quadrupole couplings", "method": {"name": "r²SCAN", "program": "dft", "known_error": "In our tests on 74 crystals, none a known magnet or with a U, 83 quadrupole couplings lay typically 10% from the measured ones, but small ones can be far off, and in four salts with nearly degenerate d orbitals Fe's Mössbauer splittings were mostly 1.6 to 3 times too large."}, "notes": ["The gradients are for atoms at rest. Vzz is the tensor's principal value of largest size. A coupling is the size of eQVzz/h, for the isotope's tabulated quadrupole moment Q (Stone, IAEA, INDC(NDS)-0833, 2021). A site's number counts its element's sites in the structure's order.", "The gradients are those of the magnetic state, whose order, uneven filling of the orbitals or slight distortion can give a site a gradient or an asymmetry that the structure's symmetry forbids. Where it makes a site's atoms differ, the largest is given. An NQR line leaves out the hyperfine field of that order, which would split it.", "The remaining notes are on the crystal's structure and ground state.", "r²SCAN can give a metal moments that are too large, or that the real one lacks, and can choose the wrong order."], "caution": "Some of these results are doubtful; see the notes after them.", "values": {"sites": {"Ca": {"Vzz_1e21_V_per_m2": -0.47, "asymmetry": 0.0, "isotope": "43Ca", "quadrupole_coupling_size_MHz": 0.462, "highest_NQR_line_MHz": 0.099}, "B": {"Vzz_1e21_V_per_m2": -0.3, "asymmetry": 0.58, "Vzz_axis": "at right angles to c", "isotope": "11B", "quadrupole_coupling_size_MHz": 0.296, "highest_NQR_line_MHz": 0.156}, "F1": {"Vzz_1e21_V_per_m2": 15.5, "asymmetry": 0.07}, "F2": {"Vzz_1e21_V_per_m2": -12.7, "asymmetry": 0.59}, "F3": {"Vzz_1e21_V_per_m2": 13.8, "asymmetry": 0.43}}}, "structure": {"cell": {"a": 8.893, "c": 5.846}, "sites": [["Ca", "2c", "1/3", "2/3", 0.25], ["B", "6h", 0.392, 0.0967, 0.25], ["F", "6h", 0.0285, 0.4712, 0.25], ["F", "6h", 0.2138, 0.0228, 0.25], ["F", "12i", 0.2024, 0.7433, 0.5545]], "relaxed_in": "r²SCAN", "starting_structure": "a calculated one from the Alexandria database"}, "ground_state": {"method": "r²SCAN", "program": "dft", "energy_above_hull_meV_per_atom": 59, "magnetic_order": "ferromagnetic", "kind_of_order_is_decided_in_this_method": false}, "notes_on_the_results": {"notes": ["By Löwdin's projections, B's p orbital along the axis of Vzz holds 0.50 electrons, and the two across it 0.50 each on average. These counts move charge from anions to cations, so they compare only between sites with like neighbours, and to about 0.03 electron. In our tests an imbalance of under 0.2 electron followed the gradient poorly.", "At Ca, F1, F2 and F3, a coarser mesh of k-points may change the gradient by up to a quarter, or by 0.04 × 10²¹ V/m² where it is small.", "The remaining notes are on the crystal's structure and ground state.", "The crystal's relaxation moved far from the starting structure.", "The magnetic order is undecided, since a rougher run with opposed spins, which are slight within the atomic spheres, ended near or below parallel spins and wasn't followed up.", "The ground state's Fermi level lies less than 0.1 eV below a gap of about 9.7 eV, with 2 holes between them for every 32 atoms. The crystal's carriers and moments are those of holes in its anions' p bands. A functional without exact exchange spreads such holes too far, and so can a hybrid on the same symmetric structure. A real crystal would probably trap them, on single anions or in bonds between two, and not be a magnetic metal."]}, "run_times": {"this_property": ["r²SCAN single point with electric field gradients, 2 runs (32 atoms, spin-polarised): 27 s (175 k-points) and 46 s (324 k-points) on 16 vCPUs (AMD EPYC).", "r²SCAN single point (32 atoms, 324 k-points, spin-polarised): 58 s on 16 vCPUs (AMD EPYC).", "Together these used 35 vCPU-minutes."]}}